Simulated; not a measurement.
{"formula": "Zr4CoRh3", "space_group": "Pm", "property": "relaxed structure and formation energy", "method": {"name": "r²SCAN", "program": "dft", "known_error": "On magnetic metals in our tests, it missed measured formation enthalpies by 0.08 eV per atom and volumes by 2% on average. Its competing phases and elements may have used any of our builds. Put on one zero, their energies agreed within 0.13 meV per atom in nine of ten, but about one magnetic run in fifty ended in another state."}, "notes": ["A learned potential took the relaxation's first steps, and DFT finished it. No distortion of lower symmetry was looked for, except any that an order of spins or orbitals brings, so the crystal may be unstable against one.", "The hull is built from a list of measured and predicted phases of these elements, in the same method. Most of those were relaxed by a learned potential and then loosely by DFT, which in a few left the potential's cell as it was.", "In our tests the cohesive energies of 22 transition metals missed by 0.4 eV per atom on average, and a compound carries its elements' errors in proportion.", "The states at the Fermi level are averaged over about 0.1 eV.", "A label such as Zr1 counts that element's sites, in the structure's order.", "The formation energy is relative to ω-Zr (lower in r²SCAN than its usual form), ferromagnetic fcc Co (lower in r²SCAN than its usual form) and fcc Rh.", "Our list of phases has no other structure of this formula, so none was compared.", "r²SCAN puts the magnetic metals Cr, Fe and Co too low in energy beside many of their compounds, so one that has been made can seem unstable, most of all where that element is among its competing phases. In our tests, the formation energies of CoSb, Co₂P, Zr₂Co, HfCo₂, FeGe, FeSi and Cr₃Si lay about 0.1 to 0.2 eV per atom above measured ones, but those of Pt's alloys with Cr or Fe (CrPt₃, FePt, FePt₃ and Fe₃Pt) lay about as far below.", "r²SCAN can give a metal moments that are too large, or that the real one lacks, and can choose the wrong order."], "structure": {"cell": {"a": 5.236, "b": 4.42, "c": 6.104, "beta": 90.94}, "sites": [["Zr", "1a", 0, 0, 0], ["Zr", "1a", 0.2324, 0, 0.5081], ["Zr", "1b", 0.5135, 0.5, 0.1462], ["Zr", "1b", 0.7228, 0.5, 0.6573], ["Co", "1a", 0.5367, 0, 0.8732], ["Rh", "1a", 0.7, 0, 0.3775], ["Rh", "1b", 0.0395, 0.5, 0.281], ["Rh", "1b", 0.2053, 0.5, 0.7839]], "relaxed_in": "r²SCAN", "before_relaxation": {"source": "a calculated one from the Open Quantum Materials Database", "space_group": "Pm", "cell": {"a": 5.294, "b": 4.43, "c": 6.142, "beta": 91.11}, "sites": [["Zr", "1a", 0, 0, 0], ["Zr", "1a", 0.2315, 0, 0.5093], ["Zr", "1b", 0.511, 0.5, 0.1474], ["Zr", "1b", 0.7186, 0.5, 0.6592], ["Co", "1a", 0.5363, 0, 0.8753], ["Rh", "1a", 0.6993, 0, 0.3762], ["Rh", "1b", 0.0351, 0.5, 0.2829], ["Rh", "1b", 0.2049, 0.5, 0.7845]]}}, "values": {"formation_energy_eV_per_atom": -0.691, "energy_above_hull_meV_per_atom": 42, "cohesive_energy_eV_per_atom": 6.17, "band_gap_eV": 0.0, "states_at_fermi_level_per_eV_per_atom": 0.49, "unenhanced_sommerfeld_coefficient_mJ_per_K2_per_mol_of_atoms": 1.16, "density_g_per_cm3": 8.61, "volume_Å3_per_atom": 17.65, "magnetic_order": "antiferromagnetic", "kind_of_order_is_decided_in_this_method": true, "net_moment_μB_per_formula_unit": 0.0, "dimensions_of_bonding": 3, "is_polar": true, "nearest_neighbours_Å": {"Zr–Co": 2.53, "Zr–Rh": 2.59}, "neighbours": {"Zr1": "2 Co at 2.53 and 2.93 Å, 5 Rh (4 at 2.80 and 1 at 2.81 Å) and 8 Zr at 3.26 to 3.58 Å", "Zr2": "6 Rh at 2.59 to 2.89 Å, 1 Co at 2.72 Å and 8 Zr at 3.26 to 3.59 Å", "Zr3 and Zr4": "5 Rh at 2.63 to 2.86 Å, 2 Co at 2.76 to 2.77 Å and 8 Zr at 3.20 to 3.59 Å", "Co": "7 Zr at 2.53 to 2.93 Å and 4 Rh (2 at 2.86, 1 at 3.16 and 1 at 3.18 Å)", "Rh1 and Rh3": "7 Zr at 2.59 to 2.89 Å, 2 Rh at 2.90 to 3.18 Å and 2 Co at 2.86 to 3.18 Å", "Rh2": "7 Zr at 2.63 to 2.86 Å and 4 Rh (2 at 2.90, 1 at 3.17 and 1 at 3.18 Å)"}, "lowest_mixture_of_other_formulas": [{"formula": "ZrRh", "space_group": "Pnma", "share_of_atoms": 0.75, "formation_energy_eV_per_atom": -0.871, "structure_is_from": "the Materials Project"}, {"formula": "ZrCo", "space_group": "Pm-3m", "share_of_atoms": 0.25, "formation_energy_eV_per_atom": -0.318, "structure_is_from": "the Materials Project"}], "energy_above_that_mixture_meV_per_atom": 42}, "run_times": {"relaxation_and_ground_state": ["The learned potential PET-OMat, first guess at the structure, which DFT may not use (8 atoms): 11 s on 4 vCPUs (AMD EPYC).", "r²SCAN single point, 2 runs (8 atoms): 17 s (72 k-points, spin-polarised) and 22 s (300 k-points, light settings) on 4 vCPUs (AMD EPYC).", "r²SCAN single point, 14 runs (spin-polarised): from 13 s (8 atoms, 300 k-points, light settings) to 46 s (16 atoms, 320 k-points) on 16 vCPUs (AMD EPYC), summing to 6.6 min.", "r²SCAN relaxation (8 atoms, 280 k-points, spin-polarised, 6 steps): 37 s on 16 vCPUs (AMD EPYC).", "r²SCAN single point with band energies (16 atoms, 320 k-points, bands at 252 k-points, spin-polarised): 2.1 min on 16 vCPUs (AMD EPYC).", "Together these used 2.5 vCPU-hours."]}}